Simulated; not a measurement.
{"formula": "Ba2BiFeSe5", "space_group": "Pnma", "property": "band gap and magnetic moments under pressure", "method": {"name": "r²SCAN+rVV10, from cells of slightly less and more volume with the shape and atoms relaxed, at 0 K", "program": "dft", "known_error": "In our tests of r²SCAN on nine mostly stiff crystals without moments, the gap's dE/d ln V was on average 1.0 eV from the measured one and its dE/dP 7 meV per GPa, though a soft crystal's error per GPa can be many times that, and those tests say nothing of a magnet's slopes."}, "notes": ["The slopes leave out spin–orbit coupling, which can change them.", "The remaining notes are on the crystal's structure and ground state.", "Without a U, the gap in r²SCAN+rVV10 of a compound with moments on an open d shell can be several times too narrow.", "r²SCAN+rVV10 can choose the wrong magnetic order, or give one to a crystal that really has none."], "values": {"gap_slope_with_pressure_meV_per_GPa": -62.3, "gap_slope_with_log_volume_eV": 1.99, "least_direct_gap_slope_with_log_volume_eV": 1.79, "log_moment_slope_with_log_volume": 0.15, "hydrostatic_bulk_modulus_GPa": 32.0}, "structure": {"cell": {"a": 12.631, "b": 9.175, "c": 9.185}, "sites": [["Ba", "8d", 0.1761, 0.0089, 0.1157], ["Bi", "4c", 0.4793, 0.25, 0.9724], ["Fe", "4c", 0.4022, 0.25, 0.3293], ["Se", "4c", 0.0052, 0.25, 0.961], ["Se", "4c", 0.2199, 0.25, 0.3857], ["Se", "4c", 0.2802, 0.25, 0.8709], ["Se", "8d", 0.0585, 0.5386, 0.6851]], "relaxed_in": "r²SCAN+rVV10", "starting_structure": "a calculated one from the Materials Cloud three-dimensional crystals database, as copied in the data set Massive Atomic Diversity"}, "ground_state": {"method": "r²SCAN+rVV10", "program": "dft", "energy_above_hull_meV_per_atom": 0, "band_gap_eV": 1.11, "band_gap_with_spin_orbit_eV": 1.01, "magnetic_order": "antiferromagnetic"}, "notes_on_the_results": {"notes": ["With 2% less and more volume (steps of 0.02 in ln V), and the shape and atoms relaxed, in the same magnetic order, the pressure changes by +0.67 and −0.61 GPa, which is a bulk modulus of 32.0 GPa. Each 1% of volume changes a by 0.30%, b by 0.13% and c by 0.57%.", "The r²SCAN+rVV10 gap changes by −41 meV when squeezed and by +38 meV when stretched, so dE/d ln V is 1.99 eV and dE/dP is −62.3 meV per GPa.", "The least direct gap changes by −36 meV when squeezed and by +36 meV when stretched, so its dE/d ln V is 1.79 eV and its dE/dP is −55.8 meV per GPa.", "The integral of the spin density's size, which is 0.55 μB per atom, changes by −0.32% when squeezed and by +0.29% when stretched, so d ln m/d ln V is 0.15."]}, "run_times": {"this_property": ["r²SCAN+rVV10 relaxation in a fixed cell, 7 runs (72 atoms, 16 k-points, spin-polarised): from 3.3 min (3 steps) to 11 min (5 steps) on 16 vCPUs (Intel Xeon), summing to 61 min.", "r²SCAN+rVV10 single point with band energies, 3 runs (72 atoms, 16 k-points, bands at 25 k-points, spin-polarised): 3.2 to 7.2 min each on 16 vCPUs, summing to 16 min.", "Together these used 21 vCPU-hours."]}}